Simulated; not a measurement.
{"formula": "YPuBr6", "space_group": "C2", "property": "orbital make-up of the electronic states", "method": {"name": "r²SCAN+rVV10, with Löwdin's projections of the states", "program": "our DFT code", "known_error": "In our tests on 61 crystals, our DFT code and VASP agreed within 0.05 eV on a centre and 1 point on a share nine times in ten, but another choice of orbitals often changes a share by 10 to 60% of itself, and typically moves a centre by 0.1 eV, or by 0.3 for an early metal's d and 0.7 for a metal's p."}, "notes": ["Our DFT code projects the states on free atoms' orbitals, made orthogonal by Löwdin's method, and our own script averages over energy, so counts and shares are approximate.", "A shell's centre is the mean energy of the middle 80% of its filled states, over all its element's atoms, and its marks are the means around their 10% and 90% points. Its count includes its share of the bonds, so a formally empty shell has one too.", "In reality the 5f states of Pu are much changed by spin–orbit coupling and by correlation, which are left out, so their figures are only a rough guide.", "The shares of the highest filled and the lowest empty state are means over any states that are degenerate with them. Those within 0.3 eV can differ, since a flatter band nearby can outweigh that state.", "The rest of the states lies in shells that aren't named, such as most elements' outer s, or in no orbital, as between the atoms. Most metals' empty p shells aren't projected on, so their neighbours' counts and shares take in part of that weight.", "The d shells of Y and Pu are wide enough to take in part of the neighbours' states, so their weight in the filled states can be too high.", "These states are calculated without spin–orbit coupling, which would split Br 4p.", "The remaining notes are on the crystal's structure and ground state.", "A partly filled 5f shell has several states in r²SCAN, and a calculation can end in one that is up to 0.1 eV per atom above the lowest, with another gap and another ranking of the magnetic orders.", "r²SCAN puts the filled 5f levels of plutonium too high and the empty ones too low, so the real gap may be much wider than r²SCAN's, as it was by 1.5 to 2 eV in our tests of three dioxides.", "With spin–orbit coupling a gap in r²SCAN+rVV10 is usually too narrow, so it needn't be nearer the real one than the gap without.", "r²SCAN+rVV10 can choose the wrong magnetic order, or give one to a crystal that really has none."], "caution": "The crystal's structure or ground state is in some doubt; see the notes after the results.", "values": {"filled_shells": {"Y 4d": {"electrons_per_atom": 1.6, "centre_eV": null, "lower_mark_eV": null, "upper_mark_eV": -2.4}, "Pu 6d": {"electrons_per_atom": 1.9, "centre_eV": null, "lower_mark_eV": null, "upper_mark_eV": -2.4}, "Pu 5f": {"electrons_per_atom": 5.3, "centre_eV": -0.56, "lower_mark_eV": -2.1, "upper_mark_eV": 0.0}, "Br 4p": {"electrons_per_atom": 5.3, "centre_eV": -2.79, "lower_mark_eV": -3.8, "upper_mark_eV": -1.9}}, "shares_within_0.3_eV_of_the_valence_band_top_percent": {"Pu 5f": 94, "Br 4p": 5, "the rest": 1}, "shares_within_0.3_eV_of_the_conduction_band_bottom_percent": {"Pu 5f": 90, "Br 4p": 7, "Y 4d": 1, "the rest": 1}, "shares_of_the_highest_filled_state_percent": {"Pu 5f": 98, "Br 4p": 2}, "shares_of_the_lowest_empty_state_percent": {"Pu 5f": 91, "Br 4p": 5, "Y 4d": 3, "the rest": 1}}, "structure": {"cell": {"a": 7.199, "b": 12.517, "c": 6.746, "beta": 110.86}, "sites": [["Y", "2a", 0, 0, 0], ["Pu", "2a", 0, 0.3324, 0], ["Br", "4c", 0.2316, 0.1614, 0.2564], ["Br", "4c", 0.2396, 0.996, 0.753], ["Br", "4c", 0.2504, 0.3413, 0.7509]], "relaxed_in": "r²SCAN+rVV10", "starting_structure": "a calculated one from the Open Quantum Materials Database"}, "ground_state": {"method": "r²SCAN+rVV10", "program": "our DFT code", "energy_above_hull_meV_per_atom": 25, "magnetic_order": "antiferromagnetic", "kind_of_order_is_decided_in_this_method": false}, "notes_on_the_results": {"notes": ["Part of Y 4d lies far down, among the s bands, which pull its lower mark down to −13.5 eV, and can pull its centre too, which comes out at −4.12 eV, so neither is given as a value.", "Part of Pu 6d lies far down, among the s bands, which pull its lower mark down to −15.0 eV, and can pull its centre too, which comes out at −5.41 eV, so neither is given as a value.", "Energies are from the valence-band top, and states are counted down to −12 eV, or −17 for Y 4d, Pu 6d and Br 4p. A shell may have gaps between its marks, so its centre is a mean and needn't be a level. Weight in a distant band can pull a mark far out, and the centre too.", "The remaining notes are on the crystal's structure and ground state.", "The ground state's moments on plutonium are the spins alone, without the orbital moments that spin–orbit coupling brings. The real moments on plutonium, and their order, may be quite different, or they may vanish.", "The magnetic order is undecided, since the lowest states are too close to rank with confidence.", "In its magnetic order, a distortion shifts atoms by up to 0.01 Å, which is averaged out in the structure that is given."]}, "run_times": {"this_property": ["Our DFT code, r²SCAN+rVV10 single point with density of states (16 atoms, 48 k-points, 360-point k-mesh for the density of states, spin-polarised): 9.1 min on 16 vCPUs (Intel Xeon)."]}}